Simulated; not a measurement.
{"formula": "Ca2YGaTe5", "space_group": "Cmc2_1", "property": "surface energy and band edges", "of": {"face": "(1 1 3)", "terminations": ["Te, with Ca at 0.57 Å beneath it as cut", "Ga, with Te at 0.16 Å beneath it as cut"]}, "method": {"name": "r²SCAN+rVV10 on a slab", "program": "dft"}, "notes": ["The slab's two sides differ, so its energy and stress are their means, and any pair of numbers is in the order of the terminations.", "The slab is bare and stoichiometric. A learned potential (PET-OMat) chose its cut.", "The values leave out spin–orbit coupling.", "The remaining notes are on the crystal's structure and ground state.", "Without spin–orbit coupling, a narrow gap in r²SCAN+rVV10 of a compound of Sb, Te, Hg or Tl can be too wide as well as too narrow.", "With spin–orbit coupling a gap in r²SCAN+rVV10 is usually too narrow, so it needn't be nearer the real one than the gap without."], "caution": "Some of these results are doubtful; see the notes after them.", "structure": {"cell": {"a": 4.25, "b": 19.561, "c": 13.412}, "sites": [["Ca", "4a", 0, 0.1188, 0], ["Ca", "4a", 0, 0.1238, 0.3533], ["Y", "4a", 0, 0.2031, 0.6539], ["Ga", "4a", 0, 0.4416, 0.2454], ["Te", "4a", 0, 0.0417, 0.6297], ["Te", "4a", 0, 0.2933, 0.9949], ["Te", "4a", 0, 0.3151, 0.32], ["Te", "4a", 0, 0.3569, 0.6736], ["Te", "4a", 0, 0.4964, 0.9129]], "relaxed_in": "r²SCAN+rVV10", "starting_structure": "a calculated one from the Alexandria database", "slab": {"atoms": 108, "thickness_A": 18.3, "surface_cell": {"a": 10.01, "b": 18.51, "gamma": 81.6}}}, "values": {"mean_surface_energy_J_per_m2": null, "ionisation_energy_eV": null, "electron_affinity_eV": null}, "ground_state": {"method": "r²SCAN+rVV10", "program": "dft", "energy_above_hull_meV_per_atom": 52, "magnetic_order": "none"}, "notes_on_the_results": {"notes": ["As cut, the slab has an electric field inside, from a polar cut or from charge that passes between its sides, and it wasn't relaxed. Another termination of this face needn't have one. Such a field tilts a slab's levels, and makes its energy depend on its thickness. So its figures are unreliable, and none is given as a value.", "The cut breaks 7.1 Ca–Te (3.19 to 3.59 Å), 2.2 Ga–Te (2.55 to 2.67 Å) and 2.2 Y–Te (3.01 to 3.10 Å) bonds per nm², for the two new faces together."], "on_the_method": {"known_error": "None applies, since it gives no value."}}, "run_times": {"this_property": ["The learned potential PET-OMat, first guess at the structure, which DFT may not use (18 atoms): 9 s on 4 vCPUs (AMD EPYC).", "The learned potential PET-OMat, screening and relaxations of candidate slabs, 5 runs (at most 128 atoms): from 45 s (1 face) to 6.9 min (15 faces) on 16 vCPUs, summing to 12 min.", "r²SCAN+rVV10 relaxation in a fixed cell, 6 runs (cell with vacuum): from 74 s (90 atoms, 2 k-points, 6 steps) to 17 min (144 atoms, 4 k-points, 9 steps) on 16 vCPUs, summing to 34 min.", "r²SCAN+rVV10 single point, 25 runs: from 19 s (18 atoms, 96 k-points) to 19 min (108 atoms, 18 k-points, cell with vacuum) on 16 vCPUs, summing to 1.7 h.", "r²SCAN+rVV10 single point, 3 runs (18 atoms): from 56 s (20 k-points) to 76 s (40 k-points) on 4 vCPUs (Intel Xeon), summing to 3.4 min.", "r²SCAN+rVV10 single point with band energies, 3 runs (cell with vacuum): from 7.7 min (54 atoms, 21 k-points, bands at 21 k-points) to 21 min (144 atoms, 6 k-points, bands at 9 k-points) on 16 vCPUs, summing to 40 min.", "r²SCAN+rVV10 single point with band energies, 2 runs (18 atoms, bands at 1 k-point): 49 s (20 k-points) and 72 s (40 k-points) on 4 vCPUs (Intel Xeon).", "HSE06 single point with band energies (18 atoms, 24 k-points, bands at 1 k-point): 35 s on 32 vCPUs (Intel Xeon).", "HSE06 single point, 2 runs (cell with vacuum): 5.0 min (36 atoms, 8 k-points) and 7.8 min (90 atoms, 2 k-points) on 16 vCPUs (Intel Xeon).", "Together these used 55 vCPU-hours.", "These runs were for 9 cuts of its faces together."]}}